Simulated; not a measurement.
{"formula": "V4Cr3Ru2", "space_group": "P-3m1", "property": "Bader charges", "method": {"name": "r²SCAN, with Bader's analysis of the density", "program": "our DFT code", "known_error": "In our tests on over 100 crystals, our DFT code's and VASP's mean charges of an element differed by 0.01 e in the median, and by about 0.3 e at most, in perchlorates, where our DFT code's match a calculation with all the electrons."}, "notes": ["Sites are numbered by element in the order of the structure's list, and are given only where an element's atoms differ by 0.05 e or more.", "A Bader charge is not an oxidation state: in a salt it's usually smaller, and in an alloy it also counts how the atoms share the space.", "Our own script averages the atoms' charges, and gives any maximum of the density on a bond between two like atoms of a non-metal or metalloid to those atoms.", "Electrons between the atoms, as in an electride, count as an atom's unless the density has a maximum there.", "The remaining notes are on the crystal's structure and ground state.", "r²SCAN puts the magnetic metals Cr, Fe and Co too low in energy beside many of their compounds, so one that has been made can seem unstable, most of all where that element is among its competing phases.", "r²SCAN can give a metal moments that are too large, or that the real one lacks, and can choose the wrong order."], "structure": {"cell": {"a": 4.197, "c": 7.783}, "sites": [["V", "2c", 0, 0, 0.3343], ["V", "2d", "1/3", "2/3", 0.1098], ["Cr", "1a", 0, 0, 0], ["Cr", "2d", "1/3", "2/3", 0.4432], ["Ru", "2d", "1/3", "2/3", 0.7811]], "relaxed_in": "r²SCAN", "starting_structure": "a calculated one from the Alexandria database"}, "values": {"mean_charges_e": {"V": 0.78, "Cr": 0.05, "Ru": -1.63}, "charges_of_unlike_sites_e": {"V1": 0.7, "V2": 0.85}, "mean_basin_volumes_Å3": {"V": 10.5, "Cr": 12.6, "Ru": 19.6}}, "ground_state": {"method": "r²SCAN", "program": "our DFT code", "energy_above_hull_meV_per_atom": 49, "magnetic_order": "antiferromagnetic"}, "run_times": {"this_property": ["Our DFT code, r²SCAN single point with Bader charges (18 atoms, 576 k-points, spin-polarised): 60 s on 16 vCPUs (AMD EPYC)."]}}